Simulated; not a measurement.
{"formula": "Rb2Tl4O7", "space_group": "P-31m", "property": "effective masses", "method": {"name": "r²SCAN without spin–orbit coupling or phonons, as the bare bands' conductivity masses, averaged over each edge's carriers at 300 K", "program": "The DFT code and BoltzTraP2 26.3.1"}, "notes": ["A carrier's mass is the harmonic mean over directions.", "The distance to the next band is the least at one k-point, among the states within 0.1 eV of the edge.", "Spin–orbit coupling on its heavy atoms can change the masses markedly."], "caution": "Some of these results are doubtful; see the notes after them.", "structure": {"cell": {"a": 5.871, "c": 7.504}, "sites": [["Rb", "2c", "1/3", "2/3", 0], ["Tl", "2d", "1/3", "2/3", 0.5], ["Tl", "2e", 0, 0, 0.2813], ["O", "1a", 0, 0, 0], ["O", "6k", 0.3638, 0, 0.3267]], "relaxed_in": "r²SCAN", "starting_structure": "a calculated one, made by putting other elements into a structure from the Materials Project or the Crystallography Open Database and relaxing it with the learned potential PET-OMat"}, "values": {"electron_mass_mₑ": 0.2, "electron_masses_by_direction_mₑ": {"in the ab plane": 0.2, "along c": 0.21}, "electron_density_of_states_mass_mₑ": 0.19, "effective_density_of_conduction_states_at_300_K_per_cm3": 2.1e+18, "conduction_bottom_at": "Γ", "distance_to_the_next_conduction_band_eV": 3.0, "hole_mass_mₑ": 3.0, "hole_masses_by_direction_mₑ": {"in the ab plane": 2.4, "along c": 5.3}, "hole_density_of_states_mass_mₑ": 7.0, "effective_density_of_valence_states_at_300_K_per_cm3": 4.6e+20, "valence_top_at": "A", "distance_to_the_next_valence_band_eV": 0.0}, "ground_state": {"method": "r²SCAN", "program": "dft", "energy_above_hull_meV_per_atom": 20, "magnetic_order": "none"}, "notes_on_the_results": {"notes": ["Two bands meet at the valence top, to within 5 meV.", "The gap of these bands, 0.41 eV, is well under HSE06's with spin–orbit coupling, 1.11, so a light band's mass is probably too light.", "The remaining notes are on the crystal's structure and ground state.", "In r²SCAN, a gap as narrow as this crystal's is often half the real one, or less."], "on_the_method": {"known_error": "These bands' gap is far from HSE06's, which our tests don't cover, and a light band's mass can then be off by a factor of two or more."}}, "run_times": {"this_property": ["r²SCAN single point with band energies, 2 runs (13 atoms, 108 k-points): 18 s (bands at 26 k-points) and 22 s (bands at 40 k-points) on 4 vCPUs (Intel Xeon).", "r²SCAN single point with band energies, 4 runs (13 atoms, 108 k-points): from 9 s (bands at 212 k-points) to 17 s (bands at 320 k-points) on 16 vCPUs, summing to 50 s.", "BoltzTraP2, band interpolation and Boltzmann transport (13 atoms, 6 bands, 499 irreducible k-points): 31 s on 4 vCPUs (AMD EPYC).", "Together these used 18 vCPU-minutes."]}}